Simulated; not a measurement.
{"formula": "RbSb4F13", "space_group": "I4/m", "property": "spin–orbit splittings at the band edges", "method": {"name": "r²SCAN with spin–orbit coupling", "program": "dft", "known_error": "In our tests on 11 semiconductors with no atom heavier than tellurium, r²SCAN's split-off energies were typically 5% under the measured ones (in Carrier and Wei, arXiv:cond-mat/0403409), while its gaps are usually too narrow, and its spin splittings have had only one test against measurement (Sakano et al., arXiv:1205.3005)."}, "notes": ["The bands, and so the gap, were made self-consistent with spin–orbit coupling, with no atom moved.", "The crystal has an inversion, which with time reversal keeps every level twofold, so no band's spins are split.", "Coordinates of k are in the reciprocal axes of the conventional cell.", "The remaining notes are on the crystal's structure and ground state.", "The gap of a halide in r²SCAN+rVV10 is typically 25 to 35% too narrow, by our tests."], "caution": "The crystal's structure or ground state is in some doubt; see the notes after the results.", "structure": {"cell": {"a": 9.95, "c": 5.753}, "sites": [["Rb", "2a", 0, 0, 0], ["Sb", "8h", 0.2233, 0.4976, 0], ["F", "2b", 0, 0, 0.5], ["F", "8h", 0.0654, 0.6178, 0], ["F", "16i", 0.1151, 0.2087, 0.2596]], "relaxed_in": "r²SCAN+rVV10", "starting_structure": "a calculated one from the Materials Cloud three-dimensional crystals database, as copied in the data set Massive Atomic Diversity"}, "values": {"r²SCAN_gap_without_the_coupling_eV": 5.22, "r²SCAN_gap_with_the_coupling_eV": 5.18, "valence_top_at": "zone-boundary point k = (0.5, 0.5, 0.5)", "conduction_bottom_at": "near k = (0.02, 0, 0.48)", "valence_spin_splitting_meV": 0, "valence_spin_splitting_coefficient_α_eV_Å": 0, "conduction_spin_splitting_meV": 0, "conduction_spin_splitting_coefficient_α_eV_Å": 0}, "ground_state": {"method": "r²SCAN+rVV10", "program": "dft", "energy_above_hull_meV_per_atom": 71, "magnetic_order": "none"}, "notes_on_the_results": {"notes": ["Without the coupling, the valence edge at the zone-boundary point k = (0.5, 0.5, 0.5) has three levels within 227 meV. With it, the second pair of levels there lies 220 meV lower than the first, and the third 231 meV lower. The closest fit to one threefold level has a split-off energy of 16 meV. That doesn't count as a value, since unrelated levels can fit so small an energy by chance.", "Without the coupling, the conduction edge isn't a threefold level that lies clear of the other bands, so it gets no split-off energy.", "The remaining notes are on the crystal's structure and ground state.", "The crystal lies 71 meV per atom above another structure of this formula, one built by analogy with a form of KSb₄F₁₃, in space group I-4."]}, "run_times": {"this_property": ["r²SCAN single point, 2 runs (18 atoms): 6 s (32 k-points) and 16 s (160 k-points) on 4 vCPUs.", "r²SCAN single point with band energies, 3 runs (18 atoms, 32 k-points): from 9 s (bands at 25 k-points) to 28 s (bands at 30 k-points) on 4 vCPUs, summing to 58 s.", "r²SCAN+SOC single point with band energies (18 atoms, 32 k-points, with a search for the band edges over many further k-points): 19 s on 16 vCPUs (AMD EPYC).", "Together these used 10 vCPU-minutes."]}}